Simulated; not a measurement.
{"property": "formation energy and charge levels of a defect in a 2D semiconductor or insulator", "host": "monolayer MoS₂ (2H)", "formula": "MoS2", "defect": "an interstitial of Hf inside the layer", "symbol": "Hf_i", "series": ["Interstitials in monolayer MoS₂, with what is put in changing", "Monolayers with Hf as an interstitial, with the host changing"], "method": "Plane-wave PAW DFT in our DFT code, on a free-standing monolayer that repeats only in its plane, with no symmetry and no vibrations. r²SCAN+rVV10 made 97 rough relaxations in a cell of 48 sites at one k-point, from different sites, remade bonds, random moves and net spins, and from the lowest neutral shapes among 120 relaxations in a learned potential. The search had no starts from the learned potential PET-MAD. In 3,051 other cases its starts gave a neutral form over 0.1 eV (4% of a typical gap) below the other first starts' in 1.0%, and such a form of another defect in 2.4%. That test covered only neutral states. r²SCAN+rVV10 relaxed the lowest few at each charge in the main cell of 108 sites at Γ, and HSE06, which has no dispersion here, relaxed the lowest few of those, and each charge's shape at the next. r²SCAN+rVV10 also tried HSE06's lowest. rev-vdW-DF2 relaxed only r²SCAN+rVV10's lowest, or failing that HSE06's. Each of these three functionals has its own lattice, which is held. Forces were brought under 0.025 eV/Å. The charges from −2 to +2 were tried. The screened hybrid is a single point on HSE06's structure. It is r²SCAN with a share of exact exchange that follows the sheet's calculated screening, from 6% at short range to 100% at long range. Spin–orbit coupling is only in the values that name it, which are single points with any moment along the normal. Each listed charge's lowest state in the main cell was tested by our DFT code's search for lower electronic states. A charged cell is corrected to a lone defect by our own form of the dielectric-slab correction (after Komsa and others, Phys. Rev. X 4, 031044), with r²SCAN+rVV10's static polarisabilities and the far atoms' potentials.", "lab_check_and_known_error": "This kind missed its lab check for levels, sites and ionisation energies, and passed it for the type of doping. The levels were measured by tunnelling in Mo and W dichalcogenides on substrates, while these sheets are free, and are themselves uncertain by 0.1 to 0.35 eV. With spin–orbit shifts added, HSE06's one-electron levels missed 21 measured depths by 0.30 eV on average (14% of the gap, against a mark of 10%), mostly by being shallower, and ordered 87% of clearly different pairs rightly. Its charge transition levels missed 12 by 0.29 eV (15%), the screened hybrid's by 0.27 (14%), and both ordered only 55% rightly. HSE06 had the measured type of doping in 24 of 26 cases, and the site, shape or spin in 10 of 14, some of them measured on thicker crystals, and two hosts' ionisation energies missed by 3% on average. Before doubtful measurements were set aside those were 25 of 29, 10 of 15 and, for three hosts, 6%. No formation energy was checked against a measurement. In r²SCAN+rVV10, and mostly in Mo and W dichalcogenides, a cell about twice as large moved formation energies and levels by 0.02 eV on average (under 1% of the mean energy or gap), though a shallow carrier's can move by 0.2. In that functional VASP repeated 49 formation energies to 0.02 eV on average (0.7% of their mean size), and 99 levels to under 0.01 eV (0.3% of the gap). In 59 cases from across this kind, a search with three times the starts found an HSE06 state that was over 0.1 eV lower (4% of a typical gap) at 10 of 195 charges, by up to 0.85 eV, though at none in a Mo or W dichalcogenide.", "definitions": "A defect counts as named while its guests stay near their sites and no other atom leaves its own by most of a bond. Other defects of the same atoms, such as swaps, weren't searched in full. Charge transition levels are thermodynamic, between the lowest shapes and spins found at each charge, and include the weakly screened energy of charging a sheet in vacuum. Of the band gaps, only the screened hybrid's and G₀W₀'s have that energy too, so a level just beyond another method's edge (a negative depth) can be inside a free sheet's gap. The screened hybrid's depths can be a few tenths of an eV too large, as its gap is mostly wider than G₀W₀'s and lacks spin–orbit coupling. A substrate or a dielectric would narrow the gap, and make donors and acceptors shallower. A carrier spreads over the cell if its mean weight on the outer half of the atoms is over 60% of that on all. A charge that is only such a carrier isn't counted, and a method that doesn't hold a charge has no value for its levels. A defect that is positive at mid-gap acts as a donor, and one that is negative as an acceptor, while a neutral one may still be a deep trap. There two charges are given where a level lies within 0.1 eV, and a neutral defect's spread carrier counts as given up. The screening length is 2π times the in-plane polarisability. One-electron levels are Kohn–Sham eigenvalues above that method's valence band, aligned by the far atoms with no charge correction. They're among the ten bands on either side of the last filled one, less those that spread over the cell. Without spin or spin–orbit coupling each holds two electrons. HSE06's solid reservoirs have r²SCAN+rVV10's cells, which are scaled to its own minimum unless they hold layers, chains or molecules. In a limit that is rich in one of the host's elements, the monolayer sets the other's, and no further compound is considered. A method in which the monolayer is unstable against its elements has no such limits. Heights count from the bent sheet, and nearest atoms are in Å from the defect's middle, with z along the normal. Moments are Hirshfeld's. A small v is a vacancy.", "notes": ["In HSE06 and r²SCAN+rVV10 neutral Hf_i is metastable, since the same atoms are lower as another defect, which is described at the end. No barrier between them was calculated, and no other neutral value is of that form.", "In HSE06 the level to the charge +2 lies well inside the valence band, and isn't listed.", "In HSE06 the level to the charge -2 lies well inside the conduction band, and isn't listed."], "host_values": {"lattice_constants_Å": {"HSE06": [3.15], "r²SCAN+rVV10": [3.172], "rev-vdW-DF2": [3.17]}, "bonds_in_HSE06_Å": {"Mo–S": [2.39]}, "band_gap_eV": {"HSE06": 2.22, "screened hybrid": 2.75, "r²SCAN+rVV10": 1.77, "rev-vdW-DF2": 1.73, "r²SCAN+rVV10 with spin–orbit coupling": 1.73, "G₀W₀ from r²SCAN, on HSE06's structure": 2.49}, "valence_band_from_the_vacuum_eV": {"HSE06": -6.38, "screened hybrid": -6.66, "r²SCAN+rVV10": -6.16, "rev-vdW-DF2": -6.16, "r²SCAN+rVV10 with spin–orbit coupling": -6.12}, "static_screening_length_in_r²SCAN+rVV10_Å": 42.2, "formation_energy_eV_per_formula_unit": {"HSE06": -2.92, "r²SCAN+rVV10": -2.78, "rev-vdW-DF2": -2.68}}, "formation_energy_when_neutral_eV": {"caution": "Some of these results are doubtful; see the notes after them.", "from hcp Hf": {"HSE06": 4.03, "r²SCAN+rVV10": 3.91, "rev-vdW-DF2": 4.1}, "notes_on_the_results": {"caution": ["At the charge 0 the same atoms were 2.0 eV lower as another defect, in HSE06, which isn't counted."]}}, "energy_released_as_the_free_neutral_atom_joins_the_sheet_eV": {"HSE06": 2.08, "r²SCAN+rVV10": 2.77, "rev-vdW-DF2": 2.38}, "charge_with_the_Fermi_level_at_mid_gap": {"HSE06": "0", "screened hybrid": "0", "r²SCAN+rVV10": "0", "rev-vdW-DF2": "0"}, "charges_stable_within_the_gap": {"HSE06": [1, 0, -1], "screened hybrid": [1, 0, -1]}, "charge_transition_levels": [{"transition": "(+1/0)", "caution": "Some of these results are doubtful; see the notes after them.", "from_the_vacuum_eV": {"HSE06": -5.83, "screened hybrid": -5.83, "r²SCAN+rVV10": -5.8, "rev-vdW-DF2": -5.89, "r²SCAN+rVV10 with spin–orbit coupling": -5.79}, "above_the_valence_band_eV": {"HSE06": 0.54, "screened hybrid": 0.83, "r²SCAN+rVV10": 0.36, "rev-vdW-DF2": 0.27, "r²SCAN+rVV10 with spin–orbit coupling": 0.33}, "below_the_conduction_band_eV": {"HSE06": 1.68, "screened hybrid": 1.92, "r²SCAN+rVV10": 1.4, "rev-vdW-DF2": 1.46, "r²SCAN+rVV10 with spin–orbit coupling": 1.4}, "notes_on_the_results": {"caution": ["At the charge +1 the same atoms were 0.7 eV lower as another defect, in r²SCAN+rVV10's rough search, which isn't counted. At the charge 0 the same atoms were 2.0 eV lower as another defect, in HSE06, which isn't counted."]}}, {"transition": "(0/-1)", "caution": "Some of these results are doubtful; see the notes after them.", "from_the_vacuum_eV": {"HSE06": -4.53, "screened hybrid": -4.54, "r²SCAN+rVV10": -4.59, "rev-vdW-DF2": -4.78, "r²SCAN+rVV10 with spin–orbit coupling": -4.59}, "above_the_valence_band_eV": {"HSE06": 1.85, "screened hybrid": 2.12, "r²SCAN+rVV10": 1.57, "rev-vdW-DF2": 1.38, "r²SCAN+rVV10 with spin–orbit coupling": 1.53}, "below_the_conduction_band_eV": {"HSE06": 0.37, "screened hybrid": 0.64, "r²SCAN+rVV10": 0.2, "rev-vdW-DF2": 0.35, "r²SCAN+rVV10 with spin–orbit coupling": 0.2}, "notes_on_the_results": {"caution": ["At the charge 0 the same atoms were 2.0 eV lower as another defect, in HSE06, which isn't counted."]}}], "agreement_of_the_methods": "HSE06, r²SCAN+rVV10 and rev-vdW-DF2 agree on the sign of the formation energy from the elements, and span 0.19 eV, or 5% of the largest. HSE06, screened hybrid, r²SCAN+rVV10 and rev-vdW-DF2 agree on its charge at mid-gap. From the vacuum, the 4 functionals' (+1/0) levels span 0.09 eV, or 4% of HSE06's gap. From the vacuum, the 4 functionals' (0/-1) levels span 0.25 eV, or 11% of HSE06's gap.", "states": [{"charge": 1, "method": "HSE06", "net_spin_μB": 3, "structure": "One Mo lies 1.15 Å along the normal from a site of Mo, with 3 S at 2.25 Å, 1 Hf at 2.60 Å and 6 Mo at 3.43 Å. From it, that site's other neighbours are 3 S at 3.77 Å. One Hf lies 1.45 Å along the normal from a site of Mo, with 3 S at 2.36 Å and 7 Mo at 2.60 and 3.54 (×6) Å.", "largest_moments_μB": ["Mo 1.33", "Mo 0.21", "Mo 0.21", "Mo 0.21", "Mo 0.21", "Mo 0.21", "Mo 0.21"], "Bader_charges_e": ["Mo +0.75", "Hf +1.84"], "one_electron_levels_in_the_gap_eV": {"HSE06": ["0.15 (×2): up, filled, 72% on Mo, 27% on S", "0.37: up, filled, 61% on Mo, 36% on S", "2.15: up, empty, 80% on Mo, 20% on S", "1.11: down, empty, 60% on Mo, 34% on S, 7% on Hf", "1.69 (×2): down, empty, 62% on Mo, 28% on S, 10% on Hf"], "r²SCAN+rVV10 with spin–orbit coupling": ["0.15: filled", "0.19: filled", "0.33: filled", "0.72: empty", "1.13 (×2): empty", "1.64: empty"]}, "charge_correction_eV": 0.82, "nearest_atoms": ["Mo 0.00 0.00 -1.08", "Hf 0.00 0.00 1.52", "S 0.00 2.18 -1.64", "S 1.88 -1.09 -1.64", "S -1.88 -1.09 -1.64", "S 0.00 2.33 1.88", "S 2.02 -1.17 1.88", "S -2.02 -1.17 1.88", "Mo -1.59 2.81 0.07", "Mo 1.64 -2.78 0.07", "Mo 3.23 -0.03 0.07", "Mo 1.59 2.81 0.07", "Mo -3.23 -0.03 0.07", "Mo -1.64 -2.78 0.07", "S 3.15 1.82 -1.47", "S -3.15 1.82 -1.47", "S 0.00 -3.64 -1.47", "S 3.18 1.83 1.58", "S -3.18 1.83 1.58", "S 0.00 -3.67 1.58"], "next_states_found": [{"higher_by_eV": {"HSE06": 0.12}, "net_spin_μB": 1, "structure": "One Mo lies 1.12 Å along the normal from a site of Mo, with 3 S at 2.25 Å, 1 Hf at 2.59 Å and 6 Mo at 3.42 Å. From it, that site's other neighbours are 3 S at 3.74 Å. One Hf lies 1.47 Å along the normal from a site of Mo, with 3 S at 2.36 Å and 7 Mo at 2.59 and 3.55 (×6) Å."}]}, {"charge": 0, "method": "HSE06", "net_spin_μB": 2, "structure": "One Hf lies 0.06 Å beyond the sheet's outer plane of atoms, in line with a site of Mo along the normal, with 3 S at 2.36 Å and 7 Mo at 2.56 and 3.56 (×6) Å. Of the host's atoms, these have drawn apart: Mo–S from 2.39 to 3.70 Å (×3).", "largest_moments_μB": ["Mo 1.22", "Mo 0.08", "Mo 0.08", "Mo 0.08", "Mo 0.08", "Mo 0.08", "Mo 0.08"], "Bader_charges_e": ["Hf +1.81"], "one_electron_levels_in_the_gap_eV": {"HSE06": ["0.39 (×2): up, filled, 71% on Mo, 27% on S", "0.58: up, filled, 60% on Mo, 38% on S", "0.68: down, filled, 59% on Mo, 36% on S, 5% on Hf", "1.82 (×2): down, empty, 61% on Mo, 29% on S, 10% on Hf"], "r²SCAN+rVV10 with spin–orbit coupling": ["0.38: filled", "0.42: filled", "0.56: filled", "0.65: filled", "1.28 (×2): empty"]}, "nearest_atoms": ["Hf 0.00 0.00 1.61", "S 0.00 2.34 1.93", "S 2.03 -1.17 1.93", "S -2.03 -1.17 1.93", "Mo 0.00 0.00 -0.94", "Mo 3.22 -0.02 0.08", "Mo 1.59 2.80 0.08", "Mo -1.59 2.80 0.08", "Mo 1.63 -2.78 0.08", "Mo -3.22 -0.02 0.08", "Mo -1.63 -2.78 0.08", "S 3.18 1.83 1.59", "S -3.18 1.83 1.59", "S 0.00 -3.67 1.59"], "next_states_found": [{"higher_by_eV": {"HSE06": 0.28}, "net_spin_μB": 0, "structure": "One Mo lies 1.49 Å along the normal and 0.69 Å sideways from a site of Mo, with 4 S at 2.24 (×2), 2.34 and 2.79 Å, 1 Hf at 2.51 Å and 4 Mo at 2.98 (×2) and 3.64 (×2) Å. From it, that site's other neighbours are 3 S at 3.79 (×2) and 4.43 Å. One Hf lies 0.90 Å along the normal from a site of Mo, with 4 S at 2.38 (×2), 2.40 and 2.80 Å and 7 Mo at 2.51, 3.31 (×2) and 3.39 (×4) Å. The sheet bends by 0.2 Å across the cell."}]}, {"charge": -1, "method": "HSE06", "net_spin_μB": 1, "structure": "One Mo lies 1.05 Å along the normal and 0.13 Å sideways from a site of Mo, with 3 S at 2.25 (×2) and 2.27 Å, 1 Hf at 2.48 Å and 6 Mo at 3.28 (×2), 3.42 (×2) and 3.46 (×2) Å. From it, that site's other neighbours are 3 S at 3.70 and 3.75 (×2) Å. One Hf lies 1.43 Å along the normal and 0.15 Å sideways from a site of Mo, with 3 S at 2.37 (×2) and 2.39 Å and 7 Mo at 2.48, 3.41 (×2), 3.55 (×2) and 3.61 (×2) Å.", "largest_moments_μB": ["Mo 0.67", "Mo 0.13", "Mo 0.13"], "Bader_charges_e": ["Mo +0.69", "Hf +1.75"], "one_electron_levels_in_the_gap_eV": {"HSE06": ["0.69: up, filled, 69% on Mo, 29% on S", "0.83 (×2): up, filled, 65% on Mo, 31% on S", "0.11: down, filled, 58% on Mo, 22% on Hf, 20% on S", "0.83: down, filled, 59% on Mo, 37% on S, 5% on Hf", "1.06: down, filled, 65% on Mo, 28% on S, 7% on Hf", "2.00: down, empty, 63% on Mo, 28% on S, 9% on Hf"], "r²SCAN+rVV10 with spin–orbit coupling": ["0.06: filled", "0.17: filled", "0.67: filled", "0.80 (×3): filled", "1.01: filled", "1.43: empty"]}, "charge_correction_eV": 0.74, "nearest_atoms": ["Mo -0.01 0.00 -0.97", "Hf 0.01 0.00 1.51", "S -0.16 2.13 -1.68", "S 1.76 -1.20 -1.68", "S -1.88 -1.09 -1.63", "S -0.17 2.32 1.96", "S 1.93 -1.30 1.96", "S -2.04 -1.17 1.89", "Mo -1.71 -2.83 0.08", "Mo -3.31 -0.07 0.08", "Mo 1.38 2.78 0.08", "Mo 3.10 -0.19 0.08", "Mo -1.73 2.76 0.09", "Mo 1.52 -2.88 0.09", "S 2.97 1.72 1.57", "S 2.95 1.71 -1.42"]}], "lowest_neutral_shapes_of_the_search": [{"method": "r²SCAN+rVV10, roughly, in the small cell", "above_the_lowest_eV": 0.0, "net_spin_μB": 2, "structure": "One Mo lies 1.10 Å along the normal from a site of Mo, with 3 S at 2.25 Å, 1 Hf at 2.55 Å and 6 Mo at 3.40 Å. From it, that site's other neighbours are 3 S at 3.76 Å. One Hf lies 1.45 Å along the normal from a site of Mo, with 3 S at 2.35 Å and 7 Mo at 2.55 and 3.53 (×6) Å."}, {"method": "r²SCAN+rVV10, roughly, in the small cell", "above_the_lowest_eV": 0.2, "net_spin_μB": 0, "structure": "One Mo lies 1.43 Å along the normal and 0.56 Å sideways from a site of Mo, with 4 S at 2.24 (×2), 2.29 and 3.01 Å, 1 Hf at 2.51 Å and 4 Mo at 3.08 (×2) and 3.58 (×2) Å. From it, that site's other neighbours are 3 S at 3.81 (×2) and 4.33 Å. One Hf lies 1.01 Å along the normal from a site of Mo, with 4 S at 2.37 (×2), 2.39 and 2.94 Å and 7 Mo at 2.51, 3.36 (×2) and 3.40 (×4) Å."}, {"method": "r²SCAN+rVV10, roughly, in the small cell", "above_the_lowest_eV": 1.39, "net_spin_μB": 2, "structure": "One Mo lies 1.28 Å along the normal and 0.55 Å sideways from a site of Mo, with 4 S at 2.23, 2.30 (×2) and 2.39 Å, 1 Hf at 2.69 Å and 4 Mo at 2.93, 3.01, 3.49 and 3.65 Å. From it, that site's other neighbours are 2 S at 4.18 and 4.27 Å. One Hf lies 0.85 Å along the normal and 0.98 Å sideways from a site of Mo, with 6 S at 2.37 (×2), 2.55, 2.71 (×2) and 2.83 Å and 5 Mo at 2.69, 2.75 (×2) and 3.53 (×2) Å. The sheet bends by 0.2 Å across the cell."}, {"method": "r²SCAN+rVV10, roughly, in the small cell", "above_the_lowest_eV": 1.61, "net_spin_μB": 0, "structure": "One Mo lies in the sheet's middle plane, in a hollow, with 3 Mo at 2.34 (×2) and 3.68 Å, 1 Hf at 2.41 Å and 6 S at 2.41 (×2) and 2.43 (×4) Å. One Hf lies 0.57 Å sideways from a site of Mo, with 6 S at 2.36 (×2), 2.73 (×2) and 2.76 (×2) Å and 5 Mo at 2.41, 2.79, 2.82, 3.25 and 3.29 Å. Of the host's atoms, these have drawn together: Mo–Mo from 3.17 to 2.77 Å, Mo–Mo from 3.17 to 2.78 Å (×2) and Mo–Mo from 3.17 to 2.79 Å."}], "the_same_neutral_atoms_as_another_defect": {"lower_by_eV": {"HSE06": 2.02, "r²SCAN+rVV10": 1.89}, "method": "HSE06", "net_spin_μB": 0, "structure": "One S lies 2.58 Å outwards and 0.52 Å sideways from a site of S, with 1 Hf at 2.22 Å. From it, that site's other neighbours are 3 Mo at 4.30 and 4.71 (×2) Å. One Hf lies 0.74 Å outwards and 0.72 Å sideways from a site of S, with 5 S at 2.22, 2.59 (×2) and 3.29 (×2) Å and 4 Mo at 2.88 (×2), 3.36 and 3.68 Å."}, "run_times": ["r²SCAN+rVV10 single point in our DFT code (48 atoms): 16 s on 4 vCPUs (AMD EPYC).", "r²SCAN+rVV10 rough relaxations of the search, up to eight in turn, in our DFT code, 18 runs (49 atoms): 58 to 1,265 s each on 4 vCPUs (AMD EPYC 9755).", "relaxations with a learned potential, and not DFT (49 atoms): 8 s on one shared H100.", "r²SCAN+rVV10 single point in our DFT code, 7 runs (108 to 109 atoms): 25 to 115 s each on 16 vCPUs (AMD EPYC, AMD EPYC 9755, Intel Xeon 6975P-C, Intel Xeon Platinum 8488C).", "r²SCAN+rVV10 relaxation in our DFT code, 10 runs (109 atoms): 93 to 225 s each on 16 vCPUs (AMD EPYC 9755).", "HSE06 single point in our DFT code (108 atoms): 13 s on one H200.", "HSE06 relaxation in our DFT code, 11 runs (109 atoms): 12 to 28 s each on one H100.", "r²SCAN+rVV10 search for a lower electronic state in our DFT code, 8 runs (109 atoms): 274 to 1,331 s each on 16 vCPUs (AMD EPYC 9755, Intel Xeon 6975P-C).", "HSE06 search for a lower electronic state in our DFT code, 7 runs (109 atoms): 29 to 64 s each on one H100.", "screened hybrid single point in our DFT code (108 atoms): 22 s on one H200.", "screened hybrid single point with a search for a lower electronic state in our DFT code, 5 runs (109 atoms): 43 to 91 s each on one H100.", "rev-vdW-DF2 single point in our DFT code (108 atoms): 21 s on 16 vCPUs (AMD EPYC).", "rev-vdW-DF2 relaxation with a search for a lower electronic state in our DFT code, 5 runs (109 atoms): 113 to 305 s each on 16 vCPUs (AMD EPYC 9755).", "r²SCAN+rVV10 spin–orbit single point in our DFT code (108 atoms): 10 s on one H200.", "r²SCAN+rVV10 spin–orbit single point with a search for a lower electronic state in our DFT code, 5 runs (109 atoms): 19 to 32 s each on one H100."]}